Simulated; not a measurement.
{"formula": "BaPtZn2Ge", "space_group": "I4mm", "property": "relaxed structure and formation energy", "method": {"name": "r²SCAN", "program": "our DFT code", "known_error": "On alloys and other crystals with few anions or none in our tests, it missed measured formation enthalpies by 0.05 eV per atom and volumes by 1.5% on average. Its competing phases and elements may have used any of our builds. Put on one zero, their energies agreed within 0.13 meV per atom in nine of ten, but about one magnetic run in fifty ended in another state."}, "notes": ["A learned potential took the relaxation's first steps, and DFT finished it. No distortion of lower symmetry was looked for, except any that an order of spins or orbitals brings, so the crystal may be unstable against one.", "The values with spin–orbit coupling rest on a further run, with no atom moved. All the others leave it out. In our tests on six compounds, our DFT code and VASP differed by 0.01 eV per atom on average in the coupling's effect on the formation energy.", "The hull is built from a list of measured and predicted phases of these elements, in the same method. Most of those were relaxed by a learned potential and then loosely by DFT, which in a few left the potential's cell as it was.", "In our tests the cohesive energies of 22 transition metals missed by 0.4 eV per atom on average, and a compound carries its elements' errors in proportion.", "The states at the Fermi level are averaged over about 0.1 eV.", "The formation energy is relative to bcc Ba, fcc Pt, hcp Zn and diamond Ge.", "Our list of phases has no other structure of this formula, so none was compared."], "values": {"formation_energy_eV_per_atom": -0.587, "energy_above_hull_meV_per_atom": 76, "cohesive_energy_eV_per_atom": 3.5, "band_gap_eV": 0.0, "states_at_fermi_level_per_eV_per_atom": 0.38, "unenhanced_sommerfeld_coefficient_mJ_per_K2_per_mol_of_atoms": 0.89, "density_g_per_cm3": 8.41, "volume_Å3_per_atom": 21.16, "magnetic_order": "none", "formation_energy_with_spin_orbit_eV_per_atom": -0.571, "band_gap_with_spin_orbit_eV": 0.0, "states_at_fermi_level_with_spin_orbit_per_eV_per_atom": 0.37, "dimensions_of_bonding": 3, "is_polar": true, "nearest_neighbours_Å": {"Pt–Ge": 2.54, "Pt–Zn": 2.62, "Ba–Ge": 3.41}, "neighbours": {"Ba": "4 Ge at 3.41 Å, 4 Pt at 3.42 Å and 8 Zn at 3.46 Å [1 more Ge at 4.02 Å]", "Pt": "1 Ge at 2.54 Å, 4 Zn at 2.62 Å and 4 Ba at 3.42 Å", "Zn": "2 Pt at 2.62 Å, 2 Ge at 2.63 Å, 4 Zn at 3.17 Å and 4 Ba at 3.46 Å", "Ge": "1 Pt at 2.54 Å, 4 Zn at 2.63 Å and 4 Ba at 3.41 Å [1 more Ba at 4.02 Å]"}, "lowest_mixture_of_other_formulas": [{"formula": "BaPtGe", "space_group": "P2_13", "share_of_atoms": 0.486, "formation_energy_eV_per_atom": -1.021, "structure_is_from": "the Materials Project"}, {"formula": "BaZn13", "space_group": "Fm-3c", "share_of_atoms": 0.267, "formation_energy_eV_per_atom": -0.216, "structure_is_from": "the Materials Project"}, {"formula": "PtZn3", "space_group": "I4/mmm", "share_of_atoms": 0.152, "formation_energy_eV_per_atom": -0.441, "structure_is_from": "the Materials Project"}, {"formula": "BaZn2Ge2", "space_group": "I4/mmm", "share_of_atoms": 0.095, "formation_energy_eV_per_atom": -0.446, "structure_is_from": "the Materials Project"}], "energy_above_that_mixture_meV_per_atom": 76}, "structure": {"cell": {"a": 4.476, "c": 10.562}, "sites": [["Ba", "2a", 0, 0, 0], ["Pt", "2a", 0, 0, 0.3783], ["Zn", "4b", 0, 0.5, 0.2501], ["Ge", "2a", 0, 0, 0.6191]], "relaxed_in": "r²SCAN", "before_relaxation": {"source": "a calculated one from the Open Quantum Materials Database", "space_group": "I4mm", "cell": {"a": 4.501, "c": 10.726}, "sites": [["Ba", "2a", 0, 0, 0], ["Pt", "2a", 0, 0, 0.3798], ["Zn", "4b", 0, 0.5, 0.2505], ["Ge", "2a", 0, 0, 0.6184]]}}, "notes_on_the_results": {"notes": ["No lower state came from starting with parallel spins."]}, "run_times": {"relaxation_and_ground_state": ["The learned potential PET-MAD, first guess at the structure, which DFT may not use (5 atoms): 12 s on 4 vCPUs (AMD EPYC).", "Our DFT code, r²SCAN single point, 5 runs (5 atoms): from 7 s (288 k-points, light settings) to 10 s (288 k-points, spin-polarised, light settings) on 4 vCPUs (AMD EPYC), summing to 45 s.", "Our DFT code, r²SCAN relaxation (5 atoms, 400 k-points, 6 steps): 17 s on 4 vCPUs (AMD EPYC).", "Our DFT code, r²SCAN single point with band energies (5 atoms, 400 k-points, bands at 199 k-points): 21 s on 4 vCPUs (AMD EPYC).", "Our DFT code, r²SCAN single point with density of states (5 atoms, 243 k-points, 1,944-point k-mesh for the density of states): 17 s on 4 vCPUs (AMD EPYC).", "Our DFT code, r²SCAN+SOC single point with density of states (5 atoms, 243 k-points, 1,944-point k-mesh for the density of states): 18 s on 16 vCPUs (AMD EPYC).", "Together these used 12 vCPU-minutes."]}}